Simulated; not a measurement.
{"series": "AlH2(Cp)* → AlH2* + (Cp)* (Cp is cyclopentadienyl, C5H5), on the clean faces of conductors", "what_changes": "the face", "about": "These values are gathered from the members' own records, and the series may have further members that aren't given here. A pair of members is compared in the methods that have both. The methods disagree on it if two put it in opposite orders, each by more than any stated margin, and it's otherwise too close to tell if one is within that margin. Signs are counted likewise. A percentage is null where the mean size is within the margin. Agreement between methods doesn't show that they're right.", "quantities": [{"quantity": "the reaction's energy, in eV", "methods_and_checks": ["Plane-wave PAW DFT. rev-vdW-DF2 made the structures and vibrations, from starts that learned potentials proposed, and r²SCAN+rVV10, optB88-vdW and RPBE are single points on those structures. optB88-vdW is close kin to rev-vdW-DF2, so their agreement shows little, and RPBE has no dispersion, so it binds large fragments too weakly. A star marks what is adsorbed. Each fragment is alone in its cell on a clean face, where a film that grows is crowded and rough. Energies are electronic, with no zero-point energy unless they say so. Against 9 binding energies of H, O and small molecules on Ru, Rh and Ir, derived from measurements, the mean absolute error was 0.33 eV (29% of the mean size) in rev-vdW-DF2, 0.49 (43%) in r²SCAN+rVV10, 0.33 (29%) in optB88-vdW and 0.29 (25%) in RPBE. In rev-vdW-DF2, all of them were too strong. RPBE's error is mostly that of NH₃ and two alkanes, which it binds too weakly or not at all. In rev-vdW-DF2, 7 differences between them of over 0.2 eV (0.61 on average) were 25% off, and 100% had the right sign. So rev-vdW-DF2 missed our pass mark (0.2 eV and 25%, with differences under 50% off and 85% right in sign). Trends between faces are barely tested. No measured case had a halogen, a precursor or a large ligand, or was on Mo or a compound. In all 26 whole reactions that were checked against tabulated enthalpies (of metal halides, carbonyls and RuO₄), all four methods put the way from the gaseous precursor to the film too far uphill, by a mean 1.6 to 1.9 eV a molecule (47% to 57% of the mean size). Their spread doesn't show this error, and how it's shared among the steps is unknown."], "members": [{"member": "Al₃Sc(111)", "rev-vdW-DF2": -0.98, "r²SCAN+rVV10": -0.92, "optB88-vdW": -0.92, "RPBE": -0.81}, {"member": "Al₃Ta(110)", "rev-vdW-DF2": 0.69, "r²SCAN+rVV10": 0.83, "optB88-vdW": 0.67, "RPBE": 0.62}, {"member": "Al₃Ti(110)", "rev-vdW-DF2": 0.5, "r²SCAN+rVV10": 0.58, "optB88-vdW": 0.47, "RPBE": 0.45}, {"member": "CoAl(110)", "note": "AlH2(Cp)* has a ring that lies on the slab, and holds its Al by only one carbon, so it's well on the way to splitting.", "rev-vdW-DF2": 0.27, "r²SCAN+rVV10": 0.36, "optB88-vdW": 0.24, "RPBE": 0.17}, {"member": "D0₂₃-ZrAl₃(110)", "rev-vdW-DF2": 0.41, "optB88-vdW": 0.4, "RPBE": 0.34}, {"member": "IrAl(110)", "note": "AlH2(Cp)* is 1.37 eV higher in rev-vdW-DF2 in the lowest pose found with no bond past the usual limit. AlH2(Cp)* has a ring that lies on the slab, and holds its Al by only one carbon, so it's well on the way to splitting. AlH2* is 0.77 eV higher in rev-vdW-DF2 in the lowest pose found with no bond past the usual limit.", "rev-vdW-DF2": 0.25, "r²SCAN+rVV10": 0.38, "optB88-vdW": 0.17, "RPBE": 0.1}, {"member": "NiAl(100)", "note": "AlH2(Cp)* has a ring that lies on the slab, and holds its Al by only one carbon, so it's well on the way to splitting.", "rev-vdW-DF2": -0.41, "r²SCAN+rVV10": -0.39, "optB88-vdW": -0.42, "RPBE": -0.63}, {"member": "NiAl(110)", "rev-vdW-DF2": 0.24, "r²SCAN+rVV10": 0.2, "optB88-vdW": 0.34, "RPBE": 0.86}, {"member": "Ni₂Al₃(10-11)", "note": "AlH2(Cp)* has a ring that lies on the slab, and holds its Al by only one carbon, so it's well on the way to splitting.", "r²SCAN+rVV10": -0.31, "optB88-vdW": -0.48, "RPBE": -0.67}, {"member": "RhAl(110)", "note": "AlH2(Cp)* has a ring that lies on the slab, and holds its Al by only one carbon, so it's well on the way to splitting.", "rev-vdW-DF2": 0.14, "r²SCAN+rVV10": 0.22, "optB88-vdW": 0.06, "RPBE": -0.03}, {"member": "RuAl(100)", "rev-vdW-DF2": 0.15, "optB88-vdW": 0.17, "RPBE": 0.14}, {"member": "RuAl(110)", "note": "AlH2(Cp)* has a ring that lies on the slab, and holds its Al by only one carbon, so it's well on the way to splitting.", "rev-vdW-DF2": 0.14, "r²SCAN+rVV10": 0.1, "optB88-vdW": 0.15, "RPBE": 0.05}, {"member": "γ-TiAl(110)", "note": "AlH2(Cp)* is 0.12 eV higher in rev-vdW-DF2 in the lowest pose found with no bond past the usual limit.", "rev-vdW-DF2": 0.51, "RPBE": 0.41}, {"member": "η₂-CuAl(001)", "rev-vdW-DF2": -0.14, "r²SCAN+rVV10": -0.03, "optB88-vdW": -0.15, "RPBE": 0.12}, {"member": "θ-CuAl₂(001)", "rev-vdW-DF2": -0.16, "r²SCAN+rVV10": 0.0, "optB88-vdW": -0.13, "RPBE": 0.09}, {"member": "θ-CuAl₂(101)", "rev-vdW-DF2": 0.09, "r²SCAN+rVV10": 0.07, "optB88-vdW": 0.13, "RPBE": 0.15}]}, {"quantity": "the barrier, as the rise from the reactants to the highest of them, the top and the products, in eV", "methods_and_checks": ["Plane-wave PAW DFT. rev-vdW-DF2 made the structures and vibrations, from starts that learned potentials proposed, and r²SCAN+rVV10, optB88-vdW and RPBE are single points on those structures. optB88-vdW is close kin to rev-vdW-DF2, so their agreement shows little, and RPBE has no dispersion, so it binds large fragments too weakly. A star marks what is adsorbed. Each fragment is alone in its cell on a clean face, where a film that grows is crowded and rough. Energies are electronic, with no zero-point energy unless they say so. Against 15 barriers of small molecules on Ru, Rh, Ir and NiAl, derived from measurements (three are those of functionals that match molecular beams, one of them RPBE), the mean absolute error was 0.41 eV (46% of the mean size) in rev-vdW-DF2, 0.50 (55%) in r²SCAN+rVV10, 0.35 (39%) in optB88-vdW and 0.16 (18%) in RPBE. On average rev-vdW-DF2 put the 7 from the gas 0.56 eV (77%) too low, the 5 splittings on the surface 0.29 eV (31%) too low and the 3 recombinations 0.28 eV (22%) too high. In rev-vdW-DF2, 29 differences between them of over 0.2 eV (0.87 on average) were 58% off, and 86% had the right sign. So rev-vdW-DF2 missed our pass mark (0.2 eV and 25%, with differences under 50% off and 85% right in sign). RPBE met it. Trends between faces are barely tested. No measured case had a halogen, a precursor or a large ligand, or was on Mo or a silicide. In all 26 whole reactions that were checked against tabulated enthalpies (of metal halides, carbonyls and RuO₄), all four methods put the way from the gaseous precursor to the film too far uphill, by a mean 1.6 to 1.9 eV a molecule (47% to 57% of the mean size). Their spread doesn't show this error, and how it's shared among the steps is unknown."], "members": [{"member": "Al₃Sc(111)", "rev-vdW-DF2": 0.12, "r²SCAN+rVV10": 0.19, "optB88-vdW": 0.14, "RPBE": 0.22}, {"member": "Al₃Ta(110)", "rev-vdW-DF2": 0.91, "r²SCAN+rVV10": 1.03, "optB88-vdW": 0.9, "RPBE": 0.92}, {"member": "Al₃Ti(110)", "note": "The saddle's mode hardly changes the reacting Al–C distance, so it's mainly another motion, such as a turn, a slide or an approach to the slab.", "rev-vdW-DF2": 0.79, "r²SCAN+rVV10": 0.87, "RPBE": 0.77}, {"member": "CoAl(110)", "note": "AlH2(Cp)* has a ring that lies on the slab, and holds its Al by only one carbon, so it's well on the way to splitting. The top has a moment, but r²SCAN+rVV10 would make the whole slab a magnet. So that method ran without spin, and its energy includes rev-vdW-DF2's change with spin, of -0.04 eV. The top had the program's warning on its electronic state: unconfirmed state.", "r²SCAN+rVV10": 0.74, "optB88-vdW": 0.62, "RPBE": 0.48}, {"member": "D0₂₃-ZrAl₃(110)", "rev-vdW-DF2": 0.59, "r²SCAN+rVV10": 0.63, "optB88-vdW": 0.58, "RPBE": 0.59}, {"member": "IrAl(110)", "note": "AlH2(Cp)* is 1.37 eV higher in rev-vdW-DF2 in the lowest pose found with no bond past the usual limit. AlH2(Cp)* has a ring that lies on the slab, and holds its Al by only one carbon, so it's well on the way to splitting. AlH2* is 0.77 eV higher in rev-vdW-DF2 in the lowest pose found with no bond past the usual limit. ", "r²SCAN+rVV10": 1.89, "optB88-vdW": 1.49, "RPBE": 1.66}, {"member": "NiAl(100)", "note": "On the lowest proposed path DFT found no saddle, and its start relaxed straight to the products. AlH2(Cp)* has a ring that lies on the slab, and holds its Al by only one carbon, so it's well on the way to splitting. ", "r²SCAN+rVV10": 0.48, "optB88-vdW": 0.48, "RPBE": 0.45}, {"member": "NiAl(110)", "note": "In DFT a rough band between a minimum of the reactants and one of the products showed no saddle above both, so the top is the highest minimum on it.", "rev-vdW-DF2": 0.6, "r²SCAN+rVV10": 0.66, "optB88-vdW": 0.61, "RPBE": 1.12}, {"member": "Ni₂Al₃(10-11)", "note": "In DFT a rough band between a minimum of the reactants and one of the products showed no saddle above both, so the top is the highest minimum on it. AlH2(Cp)* has a ring that lies on the slab, and holds its Al by only one carbon, so it's well on the way to splitting. ", "rev-vdW-DF2": 0.24, "r²SCAN+rVV10": 0.36, "optB88-vdW": 0.25, "RPBE": 0.01}, {"member": "RhAl(110)", "note": "AlH2(Cp)* has a ring that lies on the slab, and holds its Al by only one carbon, so it's well on the way to splitting.", "rev-vdW-DF2": 0.35, "r²SCAN+rVV10": 0.44, "optB88-vdW": 0.29, "RPBE": 0.24}, {"member": "RuAl(100)", "rev-vdW-DF2": 0.7, "r²SCAN+rVV10": 0.88, "optB88-vdW": 0.73, "RPBE": 0.77}, {"member": "RuAl(110)", "note": "On the lowest proposed path DFT couldn't converge this step's saddle, so the barrier is only an estimate, which may be too high or too low. Further bonds part past its top. AlH2(Cp)* has a ring that lies on the slab, and holds its Al by only one carbon, so it's well on the way to splitting.", "r²SCAN+rVV10": 0.81, "optB88-vdW": 0.79, "RPBE": 0.79}, {"member": "γ-TiAl(110)", "note": "AlH2(Cp)* is 0.12 eV higher in rev-vdW-DF2 in the lowest pose found with no bond past the usual limit.", "r²SCAN+rVV10": 0.82, "optB88-vdW": 0.72, "RPBE": 0.7}, {"member": "η₂-CuAl(001)", "note": "On a rigid slab the saddle has no imaginary mode, so its lowest one is left out of the rates.", "rev-vdW-DF2": 0.5, "r²SCAN+rVV10": 0.65, "optB88-vdW": 0.47}, {"member": "θ-CuAl₂(001)", "rev-vdW-DF2": 0.23, "r²SCAN+rVV10": 0.36, "optB88-vdW": 0.15, "RPBE": 0.58}, {"member": "θ-CuAl₂(101)", "note": "In DFT a rough band between a minimum of the reactants and one of the products showed no saddle above both, so the top is the highest minimum on it.", "r²SCAN+rVV10": 0.47, "optB88-vdW": 0.56, "RPBE": 0.54}]}]}